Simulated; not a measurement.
{"formula": "Sr4RhGa3", "space_group": "Pmm2", "property": "orbital make-up of the electronic states", "method": {"name": "r²SCAN, with Löwdin's projections of the states", "program": "our DFT code", "known_error": "In our tests on 61 crystals, our DFT code and VASP agreed within 0.05 eV on a centre and 1 point on a share nine times in ten, but another choice of orbitals often changes a share by 10 to 60% of itself, and typically moves a centre by 0.1 eV, or by 0.3 for an early metal's d and 0.7 for a metal's p."}, "notes": ["Our DFT code projects the states on free atoms' orbitals, made orthogonal by Löwdin's method, and our own script averages over energy, so counts and shares are approximate.", "A shell's centre is the mean energy of the middle 80% of its filled states, over all its element's atoms, and its marks are the means around their 10% and 90% points. Its count includes its share of the bonds, so a formally empty shell has one too.", "Energies are from the Fermi level, and states are counted down to −12 eV, or −17 for Ga 4s and Ga 4p. A shell may have gaps between its marks, so its centre is a mean and needn't be a level. Weight in a distant band can pull a mark far out, and the centre too.", "Densities of states are of both spins, and are converged to about 5%, except beside narrow peaks and in dips. Those at the Fermi level are averaged over about 0.1 eV, so beside a steep edge they take in its tail.", "The rest of the states lies in shells that aren't named, such as most elements' outer s, or in no orbital, as between the atoms. Most metals' empty p shells aren't projected on, so their neighbours' counts and shares take in part of that weight.", "The empty d shell of Sr is projected on for the shares, and not for the counts.", "The d shell of Sr is wide enough to take in part of the neighbours' states, so its weight at the Fermi level can be too high."], "values": {"filled_shells": {"Rh 4d": {"electrons_per_atom": 8.8, "centre_eV": -1.91, "lower_mark_eV": -2.7, "upper_mark_eV": -1.1}, "Ga 4s": {"electrons_per_atom": 1.4, "centre_eV": -6.02, "lower_mark_eV": -7.7, "upper_mark_eV": -2.7}, "Ga 4p": {"electrons_per_atom": 2.8, "centre_eV": -1.57, "lower_mark_eV": -4.3, "upper_mark_eV": -0.2}}, "states_at_the_fermi_level_per_eV_per_atom": 0.62, "mean_states_per_eV_per_atom_in_ranges_from_the_fermi_level": {"−1.5 to 0 eV": 0.69, "−0.3 to 0 eV": 0.74, "0 to 0.3 eV": 0.61, "0 to 1.5 eV": 0.69}, "shares_at_the_fermi_level_percent": {"Ga 4p": 46, "Sr 4d": 35, "Rh 4d": 8, "Ga 4s": 1, "the rest": 9}, "states_at_the_fermi_level_per_eV_per_atom_of_its_element": {"Sr 4d": 0.43, "Rh 4d": 0.42, "Ga 4s": 0.022, "Ga 4p": 0.76}}, "structure": {"cell": {"a": 4.377, "b": 4.704, "c": 11.595}, "sites": [["Sr", "1a", 0, 0, 0], ["Sr", "1b", 0, 0.5, 0.4808], ["Sr", "1c", 0.5, 0, 0.7077], ["Sr", "1d", 0.5, 0.5, 0.2061], ["Rh", "1a", 0, 0, 0.2998], ["Ga", "1b", 0, 0.5, 0.7923], ["Ga", "1c", 0.5, 0, 0.3984], ["Ga", "1d", 0.5, 0.5, 0.9102]], "relaxed_in": "r²SCAN", "starting_structure": "a calculated one from the Alexandria database"}, "ground_state": {"method": "r²SCAN", "program": "our DFT code", "energy_above_hull_meV_per_atom": 43, "magnetic_order": "none"}, "notes_on_the_results": {"notes": ["Within 1.5 eV of the Fermi level the density of states, per eV and atom and averaged over about 0.1 eV, is highest (0.85) at −1.40 eV. Within 1.5 eV of the Fermi level it is lowest (0.50) at +0.45 eV."]}, "run_times": {"this_property": ["Our DFT code, r²SCAN single point with density of states, 2 runs (8 atoms, 192 k-points, 1,260-point k-mesh for the density of states): 46 to 49 s each on 16 vCPUs (AMD EPYC).", "Of these, the runs added for the analysis of the shells (methods run: r²SCAN) used 13 vCPU-minutes.", "Of these, the runs added for the analysis of the Fermi level (methods run: r²SCAN) used 12 vCPU-minutes.", "A calculation may also rest on runs that weren't added for it."]}}